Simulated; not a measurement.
{"material": "amorphous Nb₅₀Ti₅₀ oxide", "family": "optical oxide films and glasses", "design": {"base": "Nb", "second": "Ti", "second_percent": 50, "third": null, "third_percent": 0, "fourth": null, "fourth_percent": 0}, "nominal_atomic_percent": {"Nb": 15.38, "O": 69.23, "Ti": 15.38}, "method": "One cell of this glass, which learned potentials quenched from the melt and DFT then relaxed. One cell's values scatter about the glass's. Springs kept the hot anions from pairing. So fast a quench leaves more disorder than a real glass has, and the composition may really crystallise or unmix. VASP then calculated the cells in r²SCAN+rVV10 at one k-point, without spin. A cell counts as relaxed if no force is over 0.15 eV/Å. A learned potential proposes how the ions follow a strain or a field, and directions in which it slides are pinned. That can leave one cell's modulus a fifth too high. The moduli are Voigt's averages, an upper bound. Neighbours are counted within 1.32 times the cation's usual distance to its three nearest anions, and their means are over the cations. The mean bond length averages each kind of bond's median. The formation energy is from the elements' crystals and molecules, whose runs had their own cutoff and k-meshes, with no correction. The electrons' responses are plain r²SCAN's. The spectrum is of independent electrons on a finer mesh, with the empty bands raised by HSE06's shift. Tauc's line is fitted where α is 30,000 to 200,000 per cm, and no gap is given where it ends well below the cells' lowest transitions. The index is at 633 nm, from ε∞ in a finite field, with that spectrum's dispersion.", "check_against_measurements": {"summary": "Against measurements on dense films and bulk glasses of oxides and oxynitrides, this method's mean error, and its root-mean-square error in a change, were: density 1% low and 5% (45 cases); Young's modulus 18% low and 21% (29 cases); index 1% high and 3% (34 cases); dielectric constant κ 3% low and 37% (76 cases); Tauc gap 13% low and 23% (31 cases, and 1 with no value). Over amorphous materials of all sorts, they were 1% high and 2% for 50 bond lengths, and 1% high and 13% for 53 coordination numbers. No formation energy or thermal conductivity was compared.", "properties": {"density": {"bar": "met", "least_change_taken_as_resolved": "12%"}, "Young's modulus": {"bar": "missed, with an error in a change of 21% (23% among films), against a bar of 11% and 64% for predicting no change", "least_change_taken_as_resolved": "26%"}, "refractive index": {"bar": "missed, with an error in a change of 4.1% among films, against a bar of 3.5% and 19% for predicting no change", "least_change_taken_as_resolved": "7%"}, "dielectric constant κ": {"bar": "missed, with an error in a change of 37% (45% among films), against a bar of 15% and 90% for predicting no change", "least_change_taken_as_resolved": "57%"}, "Tauc gap": {"bar": "missed, with an error in a change of 23%, against a bar of 9% and 39% for predicting no change", "least_change_taken_as_resolved": "26%"}, "mean bond length": {"bar": "missed, with an error in a change of 2.7% among films, against a bar of 2% and 22% for predicting no change", "least_change_taken_as_resolved": "4%"}, "mean coordination number": {"bar": "missed, with an error in a change of 13% (15% among films), against a bar of 10% and 69% for predicting no change", "least_change_taken_as_resolved": "17%"}}}, "atoms_in_the_cell": {"Nb": 16, "O": 72, "Ti": 16}, "density_g_per_cm3": 4.239, "youngs_modulus_gpa": 93.822, "mean_coordination": 5.625, "mean_bond_length_angstrom": 1.952, "formation_energy_ev_per_atom": -3.042, "static_dielectric_constant": 28.95, "refractive_index": 2.3, "tauc_gap_ev": 4.09, "bulk_modulus_gpa": 72.152, "shear_modulus_gpa": 36.555, "electronic_dielectric_constant": 4.984, "hse06_gap_between_levels_at_gamma_ev": 4.157, "failures": [], "structure_from_the_learned_potential": {"cubic_cell_side_angstrom": 11.004, "positions_angstrom": {"Nb": [[10.996, 3.808, 7.753], [5.498, 4.476, 5.079], [9.262, 8.03, 1.051], [9.045, 3.781, 5.379], [9.975, 9.417, 8.299], [4.006, 7.338, 5.683], [6.348, 9.776, 2.074], [8.941, 6.836, 6.571], [5.08, 2.007, 2.168], [5.296, 0.508, 7.064], [0.673, 5.996, 4.772], [1.008, 8.531, 10.56], [7.396, 1.165, 9.074], [0.286, 9.251, 3.265], [1.191, 2.326, 10.889], [7.237, 9.391, 5.599]], "O": [[9.402, 8.221, 2.948], [10.708, 10.821, 7.28], [3.602, 1.143, 2.85], [8.982, 6.094, 1.797], [1.053, 5.261, 8.37], [9.375, 4.973, 7.292], [9.751, 2.426, 6.538], [9.961, 9.268, 10.298], [5.393, 3.278, 3.425], [10.959, 0.841, 10.746], [5.088, 7.787, 9.696], [5.549, 8.324, 5.338], [6.566, 5.475, 9.578], [6.723, 7.699, 2.338], [7.891, 7.613, 5.075], [0.338, 5.177, 2.879], [10.798, 7.136, 6.005], [5.185, 5.719, 6.469], [7.306, 6.776, 7.67], [4.593, 2.594, 0.474], [4.047, 5.384, 9.382], [1.459, 2.838, 7.121], [5.217, 3.153, 9.172], [8.558, 10.731, 8.841], [9.596, 0.619, 2.104], [3.887, 7.536, 7.485], [8.336, 0.137, 5.726], [9.152, 5.676, 4.728], [3.624, 1.261, 7.767], [8.904, 3.007, 3.716], [2.556, 1.141, 10.695], [2.968, 8.872, 5.124], [2.339, 3.066, 4.443], [6.214, 9.895, 7.236], [10.945, 9.395, 1.325], [4.514, 3.136, 5.963], [7.206, 3.984, 5.747], [7.229, 9.897, 3.85], [4.893, 0.208, 5.293], [9.658, 7.361, 8.451], [8.15, 9.706, 1.068], [7.097, 3.665, 0.459], [0.01, 1.548, 4.212], [1.197, 4.535, 0.232], [2.56, 3.284, 9.645], [9.296, 5.055, 10.268], [5.598, 0.608, 9.349], [4.718, 9.688, 3.075], [10.862, 2.95, 9.386], [2.323, 6.086, 5.474], [5.006, 5.17, 1.143], [10.893, 7.029, 0.451], [10.526, 10.006, 4.741], [8.12, 2.894, 8.966], [8.835, 8.895, 6.803], [1.073, 2.185, 1.901], [2.406, 0.73, 5.258], [6.747, 5.446, 3.525], [2.474, 9.499, 0.078], [8.255, 1.317, 10.899], [4.425, 5.963, 4.065], [6.422, 0.727, 2.057], [9.964, 3.373, 1.122], [5.303, 9.637, 0.523], [0.065, 4.354, 5.544], [0.835, 8.941, 8.748], [1.788, 10.436, 3.185], [4.041, 7.515, 1.608], [2.266, 7.08, 10.362], [1.007, 7.621, 3.566], [8.017, 7.457, 10.698], [6.763, 1.58, 7.229]], "Ti": [[1.833, 1.595, 3.593], [2.837, 2.316, 6.09], [3.978, 1.942, 9.579], [5.241, 6.519, 8.466], [2.225, 5.235, 9.765], [8.069, 6.624, 3.373], [8.283, 6.322, 9.381], [10.185, 2.169, 2.625], [9.485, 10.995, 0.352], [10.031, 0.534, 5.731], [5.572, 4.303, 10.604], [4.02, 8.403, 0.067], [5.243, 6.374, 2.418], [3.483, 10.325, 4.211], [10.691, 5.21, 1.251], [8.65, 3.363, 10.675]]}}, "structure_relaxed_by_dft": {"cubic_cell_side_angstrom": 11.007, "positions_angstrom": {"Nb": [[10.988, 3.815, 7.771], [5.506, 4.478, 5.086], [9.248, 8.012, 1.03], [9.056, 3.778, 5.379], [9.964, 9.402, 8.301], [3.986, 7.335, 5.69], [6.388, 9.79, 2.072], [8.928, 6.839, 6.553], [5.091, 2.05, 2.151], [5.301, 0.564, 7.042], [0.653, 6.009, 4.775], [1.01, 8.526, 10.581], [7.405, 1.153, 9.054], [0.284, 9.275, 3.254], [1.202, 2.322, 10.886], [7.21, 9.412, 5.617]], "O": [[9.404, 8.213, 2.931], [10.68, 10.809, 7.264], [3.631, 1.166, 2.848], [8.982, 6.08, 1.785], [1.032, 5.266, 8.407], [9.355, 4.977, 7.297], [9.744, 2.421, 6.536], [9.949, 9.234, 10.311], [5.39, 3.31, 3.431], [10.999, 0.819, 10.736], [5.081, 7.761, 9.706], [5.549, 8.318, 5.382], [6.571, 5.446, 9.555], [6.739, 7.7, 2.328], [7.869, 7.614, 5.071], [0.327, 5.178, 2.894], [10.784, 7.152, 6.021], [5.137, 5.679, 6.506], [7.287, 6.778, 7.667], [4.545, 2.661, 0.481], [4.055, 5.368, 9.416], [1.445, 2.853, 7.129], [5.239, 3.132, 9.187], [8.563, 10.698, 8.856], [9.648, 0.592, 2.106], [3.864, 7.512, 7.501], [8.305, 0.154, 5.739], [9.173, 5.685, 4.717], [3.631, 1.276, 7.766], [8.9, 2.996, 3.719], [2.588, 1.142, 10.726], [2.978, 8.864, 5.094], [2.344, 3.112, 4.432], [6.214, 9.948, 7.263], [10.973, 9.385, 1.312], [4.564, 3.07, 5.966], [7.219, 4.035, 5.75], [7.228, 9.89, 3.843], [4.952, 0.162, 5.273], [9.629, 7.362, 8.446], [8.172, 9.708, 1.066], [7.089, 3.62, 0.449], [0.038, 1.571, 4.21], [1.208, 4.513, 0.246], [2.54, 3.268, 9.61], [9.308, 5.047, 10.267], [5.61, 0.615, 9.343], [4.722, 9.702, 3.044], [10.856, 2.949, 9.414], [2.306, 6.095, 5.477], [5.068, 5.2, 1.163], [10.895, 7.019, 0.456], [10.473, 10.036, 4.704], [8.136, 2.894, 8.971], [8.806, 8.896, 6.792], [1.081, 2.187, 1.902], [2.461, 0.775, 5.254], [6.747, 5.469, 3.557], [2.492, 9.494, 0.08], [8.294, 1.306, 10.886], [4.426, 5.966, 4.093], [6.401, 0.736, 2.021], [9.971, 3.374, 1.135], [5.342, 9.626, 0.511], [0.048, 4.364, 5.576], [0.818, 8.935, 8.764], [1.78, 10.471, 3.211], [4.029, 7.524, 1.635], [2.244, 7.06, 10.38], [0.99, 7.645, 3.591], [7.997, 7.424, 10.703], [6.795, 1.615, 7.231]], "Ti": [[1.848, 1.616, 3.574], [2.832, 2.371, 6.066], [3.956, 1.95, 9.569], [5.249, 6.505, 8.455], [2.229, 5.227, 9.784], [8.091, 6.628, 3.387], [8.276, 6.295, 9.373], [10.189, 2.166, 2.626], [9.513, 10.986, 0.338], [10.007, 0.534, 5.724], [5.564, 4.305, 10.61], [4.046, 8.414, 0.084], [5.25, 6.407, 2.437], [3.515, 10.33, 4.202], [10.686, 5.206, 1.258], [8.658, 3.349, 10.672]]}}, "run_times": ["melt and quench on the learned potential PET-MAD-S 1.6 (with VASP's single points, to correct its pressure), 6 runs (104 atoms): 4,145 to 6,263 s each on 4 vCPUs (AMD EPYC, Intel Xeon).", "r²SCAN+rVV10 relaxation in VASP, 6 runs (104 atoms): 454 to 1,644 s each on 16 vCPUs (AMD EPYC, Intel Xeon).", "r²SCAN response to a field in VASP, 4 runs (104 atoms): 1,837 to 4,402 s each on 16 vCPUs (AMD EPYC, Intel Xeon).", "r²SCAN response to a field in VASP (again, by damped steps, as the Born charges had missed their sum rule) (104 atoms): 4,666 s on 16 vCPUs (AMD EPYC).", "r²SCAN+rVV10 force constants in VASP, 4 runs (104 atoms): 670 to 1,038 s each on 16 vCPUs (AMD EPYC, Intel Xeon).", "r²SCAN+rVV10 elastic constants in VASP, 6 runs (104 atoms): 879 to 4,014 s each on 16 vCPUs (AMD EPYC, Intel Xeon).", "HSE06 levels in VASP, 4 runs (104 atoms): 205 to 499 s each on 16 vCPUs (AMD EPYC, Intel Xeon).", "r²SCAN optical spectrum in VASP, 4 runs (104 atoms): 530 to 1,083 s each on 16 vCPUs (AMD EPYC, Intel Xeon)."]}